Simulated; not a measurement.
{"formula": "RbThSe2Cl", "space_group": "P2_1/m", "property": "Bader charges", "method": {"name": "r²SCAN+rVV10, with Bader's analysis of the density", "program": "our DFT code", "known_error": "In our tests on over 100 crystals, our DFT code's and VASP's mean charges of an element differed by 0.01 e in the median, and by about 0.3 e at most, in perchlorates, where our DFT code's match a calculation with all the electrons."}, "notes": ["A Bader charge is not an oxidation state: in a salt it's usually smaller, and in an alloy it also counts how the atoms share the space.", "Our own script averages the atoms' charges, and gives any maximum of the density on a bond between two like atoms of a non-metal or metalloid to those atoms.", "The values leave out spin–orbit coupling.", "The remaining notes are on the crystal's structure and ground state.", "The gap in r²SCAN+rVV10 is typically 20 to 30% too narrow, by our tests."], "structure": {"cell": {"a": 9.144, "b": 4.304, "c": 9.198, "beta": 104.45}, "sites": [["Rb", "2e", 0.2429, 0.25, 0.3134], ["Th", "2e", 0.3318, 0.25, 0.8227], ["Se", "2e", 0.6461, 0.25, 0.375], ["Se", "2e", 0.6612, 0.25, 0.9538], ["Cl", "2e", 0.0296, 0.25, 0.7656]], "relaxed_in": "r²SCAN+rVV10", "starting_structure": "a calculated one from the Alexandria database"}, "values": {"mean_charges_e": {"Rb": 0.84, "Th": 2.32, "Se": -1.21, "Cl": -0.74}, "mean_basin_volumes_Å3": {"Rb": 28.4, "Th": 22.0, "Se": 40.5, "Cl": 37.1}}, "ground_state": {"method": "r²SCAN+rVV10", "program": "our DFT code", "energy_above_hull_meV_per_atom": 62, "magnetic_order": "none"}, "notes_on_the_results": {"notes": ["The basins leave out 4% of the cell, where the density is under 0.001 electrons per bohr³."]}, "run_times": {"this_property": ["Our DFT code, r²SCAN+rVV10 single point with Bader charges (10 atoms, 112 k-points): 18 s on 16 vCPUs (Intel Xeon)."]}}